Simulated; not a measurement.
{"material": "amorphous SiO₂/largely crystalline HfO₂ with an oxide layer of 50% Al and 50% Ca", "family": "dipole layers between amorphous silica and largely crystalline hafnia", "design": {"dopant": "Ca", "codopant": "Al", "share": 50}, "added_cations_1e14_per_cm2": {"Al": 3.63, "Ca": 3.63}, "method": "Learned potentials made this structure. NEP89 quenched the two films, and PET-MAD relaxed them, and then, with every mass set to 25 u, melted the middle of the stack at 5000 K, held it at 3200 K for 4.5 ps, cooled it to 1400 K in 9 ps and then to 100 K, and relaxed it. r²SCAN at 500 eV (PAW, Γ point, dipole correction) then relaxed it for up to 12 steps, towards 0.12 eV/Å. Atoms tagged 0 stayed where the potentials put them, and those tagged 2 moved as one body. The undoped stacks' and crystalline oxides' values were calculated beforehand in the DFT code, with the same PAW files. A threshold shift is the vacuum step of a blank, which is the same stack with a layer of HfO₂, less this stack's.", "check_against_measurements": "This method missed its check: for six elements, differences between mean shifts were 0.32 V off, where 0.25 was allowed and predicting no change gives 0.44. That supports a large change's direction, and not its size. The other quantities are unchecked. Measured with Al alone, in other stacks: +40 mV for each 10¹⁴/cm² (Suarez-Segovia et al., IEEE Electron Device Letters), and +0.12 V for 0.56 nm of its oxide (Zheng et al., IEEE Transactions on Electron Devices, 2022). No measured shift was compared for Ca.", "limits": "There is no silicon channel, gate metal or fixed charge, and the layer was put at the interface by hand. The potentials have no explicit long-range electrostatics. PET-MAD's energies favour large dipoles more than r²SCAN's do, so it probably exaggerates differences between layers. The slab's free faces can set its gap. The melt's height is fixed by an assumed volume for each oxide, which the added thickness mostly repeats.", "note": "This is one small glass. Its step scatters from glass to glass by 0.6 to 1.2 V, depending on the layer, so only the mean of many is a prediction. A state's shares are as the DFT code divides it among the atoms, and another division would give other shares.", "zero_of_the_shifts": "The blank only adds HfO₂ to HfO₂, which should shift nothing, yet its vacuum step lies 0.26 ± 0.05 V from that of the stack with no layer, for an unknown cause. So the zero of these shifts is unsure by about that much, and those from the blank were mostly more negative than the measured ones.", "threshold_shift_of_all_cells_V": {"mean": -0.407, "standard_error": 0.08, "cells": 128, "mean_from_the_stack_with_no_layer": -0.143}, "r2SCAN": {"vacuum_step_hafnia_less_silica_eV": -1.246, "slab_gap_eV": 4.205, "highest_filled_state_shares": {"O": 0.94, "Si": 0.03, "Hf": 0.02, "Ca": 0.02, "Al": 0.0}, "lowest_empty_state_shares": {"O": 0.4, "Si": 0.0, "Hf": 0.6, "Ca": 0.0, "Al": 0.0}, "threshold_shift_V": -0.044, "largest_force_left_eV_per_angstrom": 0.118, "dopants": {"Al": {"effective_coordination_number": 4.29, "oxygen_bond_angstrom": 1.828, "share_of_its_oxygens_on_Si": 0.29, "share_of_its_oxygens_on_Hf": 0.71}, "Ca": {"effective_coordination_number": 4.65, "oxygen_bond_angstrom": 2.317, "share_of_its_oxygens_on_Si": 0.47, "share_of_its_oxygens_on_Hf": 0.59}}, "Si_O_Si_bridges": 42, "oxygens_on_one_Si": 12, "O_O_bonds": 0}, "structure_from_the_learned_potentials": {"cell_angstrom": [10.5, 10.5, 28.0], "elements": "O O O Si O Si Si Si Si O O O Si O O Si O O Si O Si O O Si O Si O Si O Si O O O O O Si O O Si O Si O O O O O O Si O O O O O O O Si O Si Si Si Si O Si O O O O O Si O O O O Hf O Hf Hf O O O O O O O O O Hf Hf O O O Hf O Hf O O O O Hf O Hf O O O Hf O Hf Hf O O O O Hf Hf Hf O Hf Hf O Hf O O O Hf Hf Hf O O O Hf O Hf O O O O O O O O Hf O O O Ca O O Al Ca O Al O O Al O Ca O O Ca Al O O", "tags": "101001111001011111000011000010001111110101010010000100011110101101010100221221221222211121211122222122112111212212211112111122121221112121111222111111111111111111", "positions_angstrom": [[2.557, 5.229, 10.138], [8.64, 5.703, 7.3], [2.228, 9.82, 8.875], [5.654, 4.928, 6.49], [6.681, 10.021, 8.599], [6.028, 0.934, 8.896], [0.134, 4.564, 12.434], [2.092, 6.432, 11.212], [1.506, 4.765, 8.972], [6.353, 4.644, 7.936], [8.553, 8.902, 7.181], [0.925, 3.232, 11.864], [1.719, 0.686, 8.281], [7.579, 0.653, 11.892], [7.339, 6.421, 11.629], [10.002, 8.732, 13.463], [4.99, 0.468, 10.15], [9.544, 1.968, 10.746], [2.967, 1.622, 5.711], [2.766, 3.223, 5.4], [8.082, 9.222, 8.679], [2.188, 3.916, 7.769], [8.057, 7.917, 9.638], [0.47, 2.584, 10.441], [8.873, 7.211, 5.152], [7.969, 4.474, 8.146], [9.904, 9.843, 5.14], [2.728, 4.519, 6.354], [9.037, 4.458, 12.181], [0.227, 0.651, 5.681], [0.451, 7.987, 6.522], [4.494, 1.259, 5.218], [6.386, 4.144, 11.745], [8.93, 10.308, 9.569], [8.174, 4.637, 9.726], [2.806, 8.362, 9.12], [1.435, 1.584, 9.613], [6.312, 8.788, 11.401], [8.563, 2.838, 5.758], [1.027, 8.273, 13.277], [8.208, 5.837, 5.729], [7.131, 1.837, 9.672], [2.876, 1.287, 7.306], [3.754, 2.092, 12.96], [8.455, 3.114, 7.372], [5.592, 3.574, 5.624], [0.638, 5.911, 11.701], [9.53, 8.482, 5.968], [0.432, 0.506, 7.297], [6.58, 5.996, 5.681], [1.726, 0.815, 5.019], [1.87, 7.736, 10.271], [4.114, 5.325, 6.615], [0.811, 6.047, 8.308], [7.326, 1.817, 5.343], [7.721, 7.955, 11.237], [3.914, 9.438, 12.17], [3.026, 1.44, 14.176], [4.865, 9.418, 10.883], [1.43, 6.865, 7.056], [8.311, 0.995, 10.529], [1.761, 5.754, 5.905], [7.748, 4.838, 11.284], [0.283, 3.872, 9.486], [8.563, 4.352, 5.073], [3.158, 6.767, 12.367], [5.712, 1.647, 7.457], [4.33, 8.45, 9.679], [5.797, 2.002, 5.886], [9.27, 8.194, 14.841], [2.737, 7.598, 7.686], [9.898, 2.016, 5.377], [8.261, 3.076, 21.167], [9.735, 10.075, 22.552], [6.812, 2.832, 17.193], [9.736, 3.075, 22.552], [1.897, 8.324, 21.449], [7.577, 6.776, 17.48], [0.531, 4.823, 22.92], [3.01, 6.574, 21.164], [9.129, 3.379, 18.36], [5.732, 6.576, 20.97], [8.59, 1.326, 22.98], [3.338, 4.825, 22.978], [8.259, 6.578, 21.168], [0.436, 4.706, 13.997], [5.607, 3.132, 18.863], [5.783, 10.25, 18.867], [0.53, 8.325, 22.923], [4.579, 5.017, 14.766], [5.73, 10.075, 20.971], [8.402, 1.462, 17.534], [6.965, 4.82, 19.131], [8.166, 4.83, 17.194], [0.484, 3.074, 20.964], [5.779, 1.324, 22.927], [3.013, 3.075, 21.164], [8.59, 8.327, 22.981], [4.484, 3.074, 22.554], [4.412, 9.898, 17.326], [7.148, 1.326, 21.456], [3.337, 1.326, 22.977], [7.186, 4.657, 15.539], [4.404, 5.009, 18.923], [7.149, 4.826, 21.454], [1.767, 8.402, 19.333], [5.83, 6.525, 18.722], [0.65, 9.918, 18.743], [0.481, 10.074, 20.965], [6.982, 1.464, 19.344], [0.482, 6.575, 20.965], [8.591, 4.828, 22.98], [8.287, 8.612, 16.546], [7.146, 8.326, 21.457], [1.9, 4.823, 21.449], [1.811, 2.997, 17.374], [5.657, 3.347, 15.442], [3.209, 1.274, 17.389], [9.86, 8.604, 17.937], [4.481, 10.074, 22.555], [4.777, 7.064, 17.007], [4.261, 3.248, 17.27], [1.647, 4.651, 19.244], [0.771, 4.009, 15.755], [1.898, 1.325, 21.448], [9.735, 6.575, 22.552], [6.36, 8.345, 19.345], [5.779, 4.824, 22.924], [9.949, 2.433, 16.037], [4.482, 6.574, 22.554], [5.734, 3.074, 20.97], [0.386, 0.707, 15.237], [1.465, 0.126, 16.92], [9.051, 0.117, 16.067], [3.337, 8.325, 22.976], [3.688, 7.938, 14.876], [0.53, 1.326, 22.92], [6.453, 2.073, 14.264], [6.502, 8.909, 15.474], [1.812, 1.249, 19.297], [0.454, 2.835, 18.934], [3.009, 10.075, 21.165], [8.259, 10.076, 21.168], [5.778, 8.325, 22.929], [5.717, 2.056, 12.036], [2.43, 5.432, 16.548], [9.985, 10.377, 13.641], [2.765, 8.721, 13.386], [5.174, 5.838, 12.716], [7.333, 10.175, 17.657], [3.766, 6.268, 15.699], [2.34, 10.429, 14.159], [1.655, 2.264, 14.721], [2.97, 4.434, 17.966], [10.09, 5.273, 16.807], [0.55, 6.658, 18.569], [9.822, 1.024, 18.834], [8.917, 8.439, 12.223], [7.577, 0.142, 14.039], [4.883, 8.666, 16.093], [3.991, 1.494, 15.526], [4.473, 1.382, 18.963]]}, "structure_after_r2SCAN": {"cell_angstrom": [10.5, 10.5, 28.0], "elements": "O O O Si O Si Si Si Si O O O Si O O Si O O Si O Si O O Si O Si O Si O Si O O O O O Si O O Si O Si O O O O O O Si O O O O O O O Si O Si Si Si Si O Si O O O O O Si O O O O Hf O Hf Hf O O O O O O O O O Hf Hf O O O Hf O Hf O O O O Hf O Hf O O O Hf O Hf Hf O O O O Hf Hf Hf O Hf Hf O Hf O O O Hf Hf Hf O O O Hf O Hf O O O O O O O O Hf O O O Ca O O Al Ca O Al O O Al O Ca O O Ca Al O O", "tags": "101001111001011111000011000010001111110101010010000100011110101101010100221221221222211121211122222122112111212212211112111122121221112121111222111111111111111111", "positions_angstrom": [[2.54, 5.221, 10.12], [8.64, 5.703, 7.3], [2.261, 9.834, 8.873], [5.654, 4.928, 6.49], [6.681, 10.021, 8.599], [6.019, 0.926, 8.877], [0.108, 4.574, 12.354], [2.028, 6.436, 11.152], [1.489, 4.754, 8.956], [6.353, 4.644, 7.936], [8.553, 8.902, 7.181], [0.903, 3.244, 11.807], [1.719, 0.686, 8.281], [7.57, 0.549, 11.792], [7.279, 6.36, 11.558], [10.018, 8.649, 13.298], [4.976, 0.438, 10.104], [9.522, 1.968, 10.718], [2.967, 1.622, 5.711], [2.766, 3.223, 5.4], [8.082, 9.222, 8.679], [2.188, 3.916, 7.769], [8.015, 7.89, 9.582], [0.447, 2.576, 10.401], [8.873, 7.211, 5.152], [7.969, 4.474, 8.146], [9.904, 9.843, 5.14], [2.728, 4.519, 6.354], [9.003, 4.428, 12.187], [0.227, 0.651, 5.681], [0.451, 7.987, 6.522], [4.494, 1.259, 5.218], [6.376, 4.069, 11.707], [8.968, 10.3, 9.517], [8.183, 4.6, 9.722], [2.812, 8.367, 9.1], [1.428, 1.573, 9.608], [6.289, 8.731, 11.362], [8.563, 2.838, 5.758], [1.036, 8.193, 13.112], [8.208, 5.837, 5.729], [7.132, 1.826, 9.644], [2.876, 1.287, 7.306], [3.705, 1.999, 12.701], [8.455, 3.114, 7.372], [5.592, 3.574, 5.624], [0.55, 5.912, 11.557], [9.53, 8.482, 5.968], [0.432, 0.506, 7.297], [6.58, 5.996, 5.681], [1.726, 0.815, 5.019], [1.851, 7.753, 10.231], [4.114, 5.325, 6.615], [0.811, 6.047, 8.308], [7.326, 1.817, 5.343], [7.677, 7.886, 11.172], [3.908, 9.39, 12.09], [3.014, 1.361, 13.944], [4.869, 9.386, 10.825], [1.43, 6.865, 7.056], [8.32, 0.969, 10.471], [1.761, 5.754, 5.905], [7.728, 4.783, 11.264], [0.258, 3.851, 9.432], [8.563, 4.352, 5.073], [3.099, 6.748, 12.306], [5.712, 1.647, 7.457], [4.344, 8.413, 9.625], [5.797, 2.002, 5.886], [9.328, 8.085, 14.675], [2.737, 7.598, 7.686], [9.898, 2.016, 5.377], [8.39, 2.949, 20.917], [9.864, 9.948, 22.302], [6.893, 2.706, 16.962], [9.866, 2.948, 22.302], [2.026, 8.198, 21.198], [7.665, 6.646, 17.27], [0.66, 4.696, 22.669], [3.14, 6.448, 20.914], [9.219, 3.247, 18.162], [5.86, 6.45, 20.72], [8.718, 1.2, 22.73], [3.467, 4.698, 22.728], [8.388, 6.451, 20.918], [0.511, 4.772, 13.883], [5.7, 3.011, 18.631], [5.868, 10.131, 18.631], [0.659, 8.199, 22.672], [4.598, 4.916, 14.565], [5.859, 9.948, 20.721], [8.487, 1.351, 17.331], [7.066, 4.694, 18.896], [8.246, 4.697, 16.983], [0.613, 2.948, 20.714], [5.908, 1.198, 22.677], [3.142, 2.948, 20.913], [8.719, 8.2, 22.73], [4.613, 2.947, 22.304], [4.491, 9.792, 17.093], [7.277, 1.2, 21.206], [3.466, 1.199, 22.727], [7.234, 4.567, 15.336], [4.505, 4.876, 18.691], [7.278, 4.699, 21.204], [1.898, 8.291, 19.078], [5.925, 6.404, 18.489], [0.744, 9.785, 18.501], [0.61, 9.947, 20.715], [7.084, 1.341, 19.103], [0.611, 6.449, 20.715], [8.72, 4.701, 22.729], [8.354, 8.483, 16.374], [7.275, 8.2, 21.207], [2.029, 4.697, 21.198], [1.902, 2.88, 17.139], [5.718, 3.262, 15.248], [3.285, 1.142, 17.169], [9.952, 8.467, 17.728], [4.61, 9.948, 22.305], [4.845, 6.949, 16.794], [4.344, 3.126, 17.04], [1.762, 4.516, 19.014], [0.839, 3.908, 15.564], [2.027, 1.199, 21.198], [9.864, 6.449, 22.301], [6.443, 8.225, 19.089], [5.908, 4.698, 22.674], [9.999, 2.342, 15.836], [4.611, 6.447, 22.304], [5.863, 2.948, 20.72], [0.426, 0.607, 15.028], [1.53, 0.012, 16.695], [9.112, 0.005, 15.863], [3.466, 8.198, 22.726], [3.706, 7.852, 14.719], [0.659, 1.199, 22.669], [6.458, 1.944, 14.095], [6.569, 8.775, 15.288], [1.926, 1.124, 19.046], [0.548, 2.701, 18.696], [3.138, 9.949, 20.914], [8.388, 9.949, 20.917], [5.907, 8.198, 22.679], [5.722, 1.973, 11.919], [2.489, 5.334, 16.363], [9.994, 10.29, 13.442], [2.764, 8.625, 13.25], [5.098, 5.752, 12.521], [7.423, 10.051, 17.448], [3.807, 6.174, 15.505], [2.313, 10.352, 13.979], [1.653, 2.199, 14.474], [3.067, 4.304, 17.741], [10.164, 5.155, 16.629], [0.697, 6.529, 18.309], [9.926, 0.895, 18.602], [8.907, 8.345, 12.104], [7.597, 0.012, 13.914], [4.947, 8.544, 15.888], [3.984, 1.42, 15.282], [4.574, 1.274, 18.731]]}, "run_times": ["melt and quench of 2 cells with the learned potential PET-MAD, 64 runs (162 atoms): 1,917 to 4,628 s each on 4 vCPUs (AMD EPYC, Intel Xeon).", "r²SCAN relaxation, 128 runs (162 atoms): 103 to 1,247 s each on 16 vCPUs (AMD EPYC, Intel Xeon).", "HSE06 single point, 4 runs (162 atoms): 404 to 486 s each on 16 vCPUs (AMD EPYC)."]}